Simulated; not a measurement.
{"formula": "AuSn2As3", "space_group": "Cc", "property": "relaxed structure and formation energy", "method": {"name": "r²SCAN+rVV10", "program": "dft", "known_error": "On compounds with a large volume per atom in our tests, it missed measured formation enthalpies by 0.06 eV per atom and volumes by 1.7% on average. Its competing phases and elements may have used any of our builds. Put on one zero, their energies agreed within 0.13 meV per atom in nine of ten, but about one magnetic run in fifty ended in another state."}, "notes": ["A learned potential took the relaxation's first steps, and DFT finished it. No distortion of lower symmetry was looked for, except any that an order of spins or orbitals brings, so the crystal may be unstable against one.", "The values with spin–orbit coupling rest on a further run, with no atom moved. All the others leave it out.", "The hull is built from a list of measured and predicted phases of these elements, in the same method. Most of those were relaxed by a learned potential and then loosely by DFT, which in a few left the potential's cell as it was.", "In our tests the cohesive energies of 22 transition metals missed by 0.4 eV per atom on average, and a compound carries its elements' errors in proportion.", "The states at the Fermi level are averaged over about 0.1 eV.", "A label such as Sn1 counts that element's sites, in the structure's order.", "Our list of phases has no other structure of this formula, so none was compared."], "structure": {"cell": {"a": 7.327, "b": 12.757, "c": 7.386, "beta": 109.32}, "sites": [["Au", "4a", 0, 0.0886, 0], ["Sn", "4a", 0.0102, 0.248, 0.5214], ["Sn", "4a", 0.0296, 0.4201, 0.021], ["As", "4a", 0.3713, 0.0828, 0.1395], ["As", "4a", 0.3955, 0.2514, 0.6383], ["As", "4a", 0.4061, 0.4266, 0.1454]], "relaxed_in": "r²SCAN+rVV10", "before_relaxation": {"source": "a calculated one from the Alexandria database", "space_group": "Cc", "cell": {"a": 7.464, "b": 13.031, "c": 7.491, "beta": 109.53}, "sites": [["Au", "4a", 0, 0.0854, 0], ["Sn", "4a", 0.0108, 0.2486, 0.5178], ["Sn", "4a", 0.0282, 0.4194, 0.0177], ["As", "4a", 0.3705, 0.0824, 0.1341], ["As", "4a", 0.396, 0.2532, 0.6328], ["As", "4a", 0.4055, 0.4251, 0.1433]]}}, "values": {"formation_energy_eV_per_atom": -0.031, "energy_above_hull_meV_per_atom": 58, "cohesive_energy_eV_per_atom": 3.35, "band_gap_eV": 0.0, "states_at_fermi_level_per_eV_per_atom": 0.07, "unenhanced_sommerfeld_coefficient_mJ_per_K2_per_mol_of_atoms": 0.18, "density_g_per_cm3": 6.72, "volume_Å3_per_atom": 27.15, "magnetic_order": "none", "formation_energy_with_spin_orbit_eV_per_atom": -0.032, "band_gap_with_spin_orbit_eV": 0.0, "states_at_fermi_level_with_spin_orbit_per_eV_per_atom": 0.08, "dimensions_of_bonding": 3, "is_polar": true, "nearest_neighbours_Å": {"Au–As": 2.49, "Sn–As": 2.61}, "neighbours": {"Au": "4 As at 2.49 to 2.57 Å [AuAs₄ tetrahedron, angles 102 to 118°]", "Sn1": "4 As (1 at 2.62, 1 at 2.65 and 2 at 2.67 Å) [SnAs₄ tetrahedron, angles 106 to 113°]", "Sn2": "4 As (1 at 2.61, 2 at 2.66 and 1 at 2.67 Å) [SnAs₄ tetrahedron, angles 105 to 114°]", "As1": "1 Au at 2.57 Å and 3 Sn (1 at 2.65, 1 at 2.66 and 1 at 2.67 Å)", "As2": "1 Au at 2.51 Å and 3 Sn (1 at 2.66 and 2 at 2.67 Å)", "As3": "2 Au at 2.49 and 2.53 Å and 2 Sn at 2.61 and 2.62 Å"}, "lowest_mixture_of_other_formulas": [{"formula": "AuSnAs", "space_group": "P2_13", "share_of_atoms": 0.5, "formation_energy_eV_per_atom": -0.107, "structure_is_from": "our own calculations"}, {"formula": "SnAs3", "space_group": "R-3m", "share_of_atoms": 0.333, "formation_energy_eV_per_atom": -0.059, "structure_is_by_analogy": true}, {"formula": "SnAs", "space_group": "I4mm", "share_of_atoms": 0.167, "formation_energy_eV_per_atom": -0.094, "structure_is_by_analogy": true}], "energy_above_that_mixture_meV_per_atom": 58}, "notes_on_the_results": {"notes": ["Through its 4 As, Au shares corners with 2 Au (Au–As–Au 119°) and 10 Sn. Through its 4 As, each Sn shares corners with 5 Au and 7 Sn (Sn–As–Sn 104 to 110°).", "The formation energy is relative to fcc Au, grey Sn and grey As.", "No moments survive from a start with parallel spins.", "It has no gap, as the valence and conduction bands overlap, by at least 0.34 eV.", "With spin–orbit coupling it has no gap, as the valence and conduction bands overlap by at least 0.35 eV. Without it there is none, as they overlap by at least 0.34 eV. The two overlaps come from different k-points, so a change in them needn't all be the coupling's."]}, "run_times": {"relaxation_and_ground_state": ["The learned potential PET-MAD, first guess at the structure, which DFT may not use (12 atoms): 12 s on 4 vCPUs (AMD EPYC).", "r²SCAN+rVV10 single point (12 atoms, 3×3×3 k-mesh, spin-polarised): 34 s on 4 vCPUs (AMD EPYC).", "r²SCAN+rVV10 single point, 3 runs (12 atoms): from 12 s (108 k-points, light settings) to 29 s (288 k-points) on 16 vCPUs (AMD EPYC), summing to 55 s.", "r²SCAN+rVV10 relaxation (12 atoms, 5×5×5 k-mesh, 5 steps): 27 s on 16 vCPUs (AMD EPYC).", "r²SCAN+rVV10 single point with band energies, 3 runs (12 atoms, 135 k-points): from 18 s (bands at 10 k-points) to 41 s (bands at 241 k-points) on 16 vCPUs (AMD EPYC), summing to 93 s.", "r²SCAN+rVV10 single point with density of states (12 atoms, 4×4×4 k-mesh, 8×8×8 k-mesh for the density of states): 17 s on 16 vCPUs (AMD EPYC).", "r²SCAN+rVV10+SOC single point with density of states (12 atoms, 4×4×4 k-mesh, 8×8×8 k-mesh for the density of states): 1.8 min on 16 vCPUs (AMD EPYC).", "r²SCAN+rVV10+SOC single point with band energies (12 atoms, 4×4×4 k-mesh, bands at 13 k-points): 48 s on 16 vCPUs (AMD EPYC).", "Together these used 96 vCPU-minutes."]}}